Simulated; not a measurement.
{"formula": "LiBH4", "space_group": "Pnma", "property": "relaxed structure and ground state", "method": {"name": "BLYP", "program": "dft", "in_general": "The crystal is relaxed with density functional theory in a plane-wave PAW code, using BLYP, a GGA functional, with spin. DFT starts from a learned potential's guess (PET-MAD or PET-OMat) where that lies near the starting structure, and from the starting structure too where the guess goes far. A few collinear magnetic orders are tried wherever a moment survives, and the relaxation keeps the starting symmetry unless such an order lowers it. All this is at 0 K, for perfectly ordered crystals, without zero-point energy, spin–orbit coupling, a Hubbard U or long-range dispersion forces."}, "values": {"volume_Å3_per_atom": 9.48, "density_g_per_cm3": 0.64, "formation_energy_eV_per_atom": -0.402, "band_gap_eV": 6.62, "least_direct_gap_eV": 6.62, "magnetic_order": "none"}, "structure": {"cell": {"a": 8.675, "b": 4.446, "c": 5.896}, "sites": [["Li", "4c", 0.1464, 0.25, 0.0828], ["B", "4c", 0.3644, 0.25, 0.3514], ["H", "4c", 0.4702, 0.25, 0.2159], ["H", "4c", 0.41, 0.25, 0.5469], ["H", "8d", 0.2852, 0.0265, 0.3207]], "relaxed_in": "BLYP", "starting_structure": "a calculated one from the Materials Project", "before_relaxation": {"space_group": "Pnma", "cell": {"a": 6.951, "b": 4.338, "c": 6.62}, "sites": [["Li", "4c", 0.1598, 0.25, 0.1091], ["B", "4c", 0.3035, 0.25, 0.4283], ["H", "4c", 0.3998, 0.25, 0.2741], ["H", "4c", 0.4082, 0.25, 0.5756], ["H", "8d", 0.199, 0.0253, 0.4274]]}}, "notes_on_the_results": {"notes": ["Relaxed LiBH₄: space group Pnma, 24 atoms in the primitive cell, 9.48 Å³ per atom, 0.64 g/cm³", "Neighbours: Li has 8 H at 1.94 to 2.29 Å. B has 4 H at 1.22 Å. H1 has 1 B at 1.22 Å and 1 Li at 1.94 Å. H2 has 1 B at 1.22 Å and 3 Li (1 at 2.19 and 2 at 2.29 Å). H3 has 1 B at 1.22 Å and 2 Li at 2.06 and 2.10 Å. The shortest Li–B distance is 2.47 Å and Li–Li 3.51 Å.", "DFT ends in this structure from a learned potential's guess, which lay near the starting structure.", "Formation energy: −0.402 eV per atom, from bcc Li (space group Im-3m), α-rhombohedral B (space group R-3m) and H₂ molecules.", "Magnetism: no moments survive from a start with parallel spins.", "Band gap (BLYP): 6.62 eV, direct, at Γ."]}, "run_times": {"this_calculation": ["BLYP single point (24 atoms, 48 k-points, spin-polarised): 7 s on 4 vCPUs (Intel Xeon).", "BLYP relaxation, 2 runs (24 atoms): 7 s (54 k-points, 5 steps) and 13 s (48 k-points, 15 steps) on 4 vCPUs (AMD EPYC).", "BLYP relaxation (24 atoms, 180 k-points, 2 steps): 4 s on 16 vCPUs (AMD EPYC).", "BLYP single point with band energies (24 atoms, 54 k-points, bands at 70 k-points): 5 s on 16 vCPUs (Intel Xeon).", "BLYP single point with band energies (24 atoms, 54 k-points, bands at 14 k-points): 5 s on 4 vCPUs (AMD EPYC).", "Together these used 4.5 vCPU-minutes."]}}